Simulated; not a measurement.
{"formula": "CsBiF6", "space_group": "R-3", "property": "Bader charges", "method": {"name": "r²SCAN, with Bader's analysis of the density", "program": "our DFT code", "known_error": "In our tests on over 100 crystals, our DFT code's and VASP's mean charges of an element differed by 0.01 e in the median, and by about 0.3 e at most, in perchlorates, where our DFT code's match a calculation with all the electrons."}, "notes": ["A Bader charge is not an oxidation state: in a salt it's usually smaller, and in an alloy it also counts how the atoms share the space.", "Our own script averages the atoms' charges, and gives any maximum of the density on a bond between two like atoms of a non-metal or metalloid to those atoms.", "The values leave out spin–orbit coupling.", "The remaining notes are on the crystal's structure and ground state.", "The gap of a halide in r²SCAN is typically 25 to 35% too narrow, by our tests."], "values": {"mean_charges_e": {"Cs": 0.96, "Bi": 3.01, "F": -0.66}, "mean_basin_volumes_Å3": {"Cs": 35.4, "Bi": 11.6, "F": 17.2}}, "structure": {"cell": {"a": 7.975, "c": 8.173}, "sites": [["Cs", "3a", 0, 0, 0], ["Bi", "3b", 0, 0, 0.5], ["F", "18f", 0.0503, 0.2229, 0.6456]], "relaxed_in": "r²SCAN", "starting_structure": "a measured one from the Crystallography Open Database"}, "ground_state": {"method": "r²SCAN", "program": "our DFT code", "energy_above_hull_meV_per_atom": 0, "magnetic_order": "none"}, "run_times": {"this_property": ["Our DFT code, r²SCAN single point with Bader charges (8 atoms, 275 k-points): 8 s on 4 vCPUs (AMD EPYC)."]}}